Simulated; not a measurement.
{"formula": "Cu3VTe4", "space_group": "P-43m", "property": "core-level shift in X-ray photoemission", "of": {"line": "Te 3d", "reference": "NiTe₂, in space group 164"}, "method": {"name": "r²SCAN without spin–orbit coupling, with a core electron taken out of one atom in a supercell of 32 atoms, and the valence electrons relaxed (ΔSCF). Our own script subtracts the reference crystal's result", "program": "VASP 6.6.1, with our DFT code and pydefect 0.10.1 for a charged supercell's images", "known_error": "In our tests on 31 lines of mostly covalent crystals with a gap and no oxygen or halogen, it missed the measured shifts by 0.3 eV on average, usually too high, and by about 0.9 in diamond, AlN and ZnS, while in ionic oxides most shifts were about 1 eV too high."}, "notes": ["The hole leaves the supercell charged. The screening part includes a correction of +0.21 eV for its periodic images, with the electrons' permittivity of 10.7 that our DFT code gives in r²SCAN.", "Counted from the valence band's top, as the known error's measurements of such crystals are too, a shift tells as much of that top as of the atom's charge. Counted from the Fermi level, as most spectra are, the line would lie higher by up to that top's real distance from the conduction band. The top is r²SCAN's, whose error differs between kinds of state, so a small shift between two crystals with unlike tops may be the functional's.", "If the valence band's top is mainly of the p states of Te, spin–orbit coupling would raise it, and the shift with it, by tenths of an eV.", "A positive shift is a higher binding energy than the reference's. The initial-state part is from the level's depth in the ground state, and the screening part is positive where the hole is screened less well than in the reference. Satellites, vibrations and surfaces are left out.", "The level's depth is from the crystal's own cell, and the screening part from two runs of the supercell with the same settings, with the hole and without. There the hole's atom is a species of its own, and the others may have softer PAW files.", "The reference was calculated at its measured structure.", "The remaining notes are on the crystal's structure and ground state.", "r²SCAN+rVV10 puts Cu's and Ag's filled d levels too high, so such a compound's gap is typically 0.6 to 1.1 eV too narrow, and can close."], "structure": {"cell": {"a": 5.846}, "sites": [["Cu", "3c", 0, 0.5, 0.5], ["V", "1b", 0.5, 0.5, 0.5], ["Te", "4e", 0.2467, 0.2467, 0.2467]], "relaxed_in": "r²SCAN+rVV10", "starting_structure": "a calculated one from the Materials Project"}, "values": {"binding_energy_from_the_valence_band_top_eV": 572.55, "binding_energy_shift_eV": -0.07, "initial_state_part_eV": -0.83, "screening_part_eV": 0.77, "counted_from": "the valence band's top", "reference_counted_from": "the Fermi level"}, "ground_state": {"method": "r²SCAN+rVV10", "program": "our DFT code", "energy_above_hull_meV_per_atom": 0, "magnetic_order": "none"}, "run_times": {"this_property": ["Our DFT code, r²SCAN DFPT permittivity and Born charges with their ground state (8 atoms, 256 k-points, further k-points of its own for the field's response): 20 s on 16 vCPUs (AMD EPYC).", "pydefect, image-charge correction: 2 s on 4 vCPUs (AMD EPYC).", "Its runs, timed or not, include those on its reference."]}}